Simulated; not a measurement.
{"series": "C on Al in AlN", "what_changes": "the dopant's concentration, and with it the shape of its ordered array", "about": "These values are gathered from the members' own records, and the series may have further members that aren't given here. A pair of members is compared in the methods that have both. The methods disagree on it if two put it in opposite orders, each by more than any stated margin, and it's otherwise too close to tell if one is within that margin. Signs are counted likewise. A percentage is null where the mean size is within the margin. Agreement between methods doesn't show that they're right.", "quantities": [{"quantity": "free electrons for each dopant, with holes negative", "methods_and_checks": ["Plane-wave PAW calculations in VASP 6.6.1 (our patched build) of ordered supercells with the undoped lattice, on r²SCAN's structures (with rVV10 in a layered host), with no spin–orbit coupling. Our own script unfolds their bands onto the host's."], "members": [{"member": "1.39% of the Al sites (6.7×10²⁰ cm⁻³)", "note": "It lowers its site's symmetry to the point group m. Another site or form lies close, and the other methods might prefer it. In r²SCAN, TASK and LAK it has a moment. In r²SCAN a band edge isn't well defined. In TASK and LAK other states lie between the host's edges, so the cell's own gap is narrower.", "r²SCAN": 0.0, "TASK": 0.0, "LAK": 0.0}, {"member": "2.78% of the Al sites (1.3×10²¹ cm⁻³)", "note": "It lowers its site's symmetry to the point group m. In HSE06, r²SCAN, TASK and LAK it has a moment. In HSE06 and LAK a band edge isn't well defined. In r²SCAN and TASK other states lie between the host's edges, so the cell's own gap is narrower.", "HSE06": 0.0, "r²SCAN": 0.0, "TASK": 0.0, "LAK": 0.0}, {"member": "6.25% of the Al sites (3.0×10²¹ cm⁻³)", "note": "It lowers its site's symmetry to the point group m. In HSE06, r²SCAN, TASK and LAK it has a moment. In HSE06, r²SCAN, TASK and LAK other states lie between the host's edges, so the cell's own gap is narrower.", "HSE06": 0.0, "r²SCAN": 0.0, "TASK": 0.0, "LAK": 0.0}], "agreement": {"margin": 0.15, "all methods": {"on_each_member's_sign": {"agree": 0, "disagree": 0, "too_close_to_tell": 3}, "on_each_pair's_order": {"agree": 0, "disagree": 0, "too_close_to_tell": 3}}, "TASK against r²SCAN": {"on_each_member's_sign": {"agree": 0, "disagree": 0, "too_close_to_tell": 3}, "on_each_pair's_order": {"agree": 0, "disagree": 0, "too_close_to_tell": 3}, "mean_difference": 0.0, "mean_absolute_difference_as_percent_of_the_mean_size": null, "mean_absolute_difference_in_changes_between_members_as_percent_of_their_mean_size": null}, "LAK against r²SCAN": {"on_each_member's_sign": {"agree": 0, "disagree": 0, "too_close_to_tell": 3}, "on_each_pair's_order": {"agree": 0, "disagree": 0, "too_close_to_tell": 3}, "mean_difference": 0.0, "mean_absolute_difference_as_percent_of_the_mean_size": null, "mean_absolute_difference_in_changes_between_members_as_percent_of_their_mean_size": null}, "HSE06 against r²SCAN": {"on_each_member's_sign": {"agree": 0, "disagree": 0, "too_close_to_tell": 2}, "on_each_pair's_order": {"agree": 0, "disagree": 0, "too_close_to_tell": 1}, "mean_difference": 0.0, "mean_absolute_difference_as_percent_of_the_mean_size": null, "mean_absolute_difference_in_changes_between_members_as_percent_of_their_mean_size": null}}}, {"quantity": "the gap between the cell's own filled and empty bands, at the undoped lattice, in eV", "methods_and_checks": ["Plane-wave PAW calculations in VASP 6.6.1 (our patched build) of ordered supercells with the undoped lattice, on r²SCAN's structures (with rVV10 in a layered host), with no spin–orbit coupling. Our own script unfolds their bands onto the host's. It's over the k-points that were run, and counts the dopant's own bands. It's negative where they overlap, and isn't given where the carriers are clearly free or a band is partly filled."], "members": [{"member": "1.39% of the Al sites (6.7×10²⁰ cm⁻³)", "note": "It lowers its site's symmetry to the point group m. Another site or form lies close, and the other methods might prefer it. In r²SCAN, TASK and LAK it has a moment. In r²SCAN a band edge isn't well defined. In TASK and LAK other states lie between the host's edges, so the cell's own gap is narrower.", "r²SCAN": 2.06, "TASK": 2.38, "LAK": 2.326}, {"member": "2.78% of the Al sites (1.3×10²¹ cm⁻³)", "note": "It lowers its site's symmetry to the point group m. In HSE06, r²SCAN, TASK and LAK it has a moment. In HSE06 and LAK a band edge isn't well defined. In r²SCAN and TASK other states lie between the host's edges, so the cell's own gap is narrower.", "HSE06": 2.435, "r²SCAN": 1.868, "TASK": 2.28, "LAK": 2.171}, {"member": "6.25% of the Al sites (3.0×10²¹ cm⁻³)", "note": "It lowers its site's symmetry to the point group m. In HSE06, r²SCAN, TASK and LAK it has a moment. In HSE06, r²SCAN, TASK and LAK other states lie between the host's edges, so the cell's own gap is narrower.", "HSE06": 2.25, "r²SCAN": 1.624, "TASK": 2.181, "LAK": 1.905}], "agreement": {"margin": 0.01, "all methods": {"on_each_member's_sign": {"agree": 3, "disagree": 0}, "on_each_pair's_order": {"agree": 3, "disagree": 0}}, "TASK against r²SCAN": {"on_each_member's_sign": {"agree": 3, "disagree": 0}, "on_each_pair's_order": {"agree": 3, "disagree": 0}, "mean_difference": 0.43, "mean_absolute_difference_as_percent_of_the_mean_size": 23.2, "mean_absolute_difference_in_changes_between_members_as_percent_of_their_mean_size": 54.4}, "LAK against r²SCAN": {"on_each_member's_sign": {"agree": 3, "disagree": 0}, "on_each_pair's_order": {"agree": 3, "disagree": 0}, "mean_difference": 0.283, "mean_absolute_difference_as_percent_of_the_mean_size": 15.3, "mean_absolute_difference_in_changes_between_members_as_percent_of_their_mean_size": 8.5}, "HSE06 against r²SCAN": {"on_each_member's_sign": {"agree": 2, "disagree": 0}, "on_each_pair's_order": {"agree": 1, "disagree": 0}, "mean_difference": 0.596, "mean_absolute_difference_as_percent_of_the_mean_size": 34.2, "mean_absolute_difference_in_changes_between_members_as_percent_of_their_mean_size": 24.2}}}, {"quantity": "the change in the gap between the host's band edges, at the undoped lattice, in eV", "methods_and_checks": ["Plane-wave PAW calculations in VASP 6.6.1 (our patched build) of ordered supercells with the undoped lattice, on r²SCAN's structures (with rVV10 in a layered host), with no spin–orbit coupling. Our own script unfolds their bands onto the host's. None of these functionals has the carriers' dynamical screening, which narrows a real doped crystal's gap, and only the hybrid has part of their exchange. The gap's narrowing by carriers missed our check: for Si in β-Ga₂O₃ and Zn in GaAs, HSE06 gave only about 12% of that inferred from measurements, and the meta-GGAs about 5%. For 11 isovalent dopants in tetrahedral hosts and In₂O₃, HSE06's change of gap, with the lattice free, always had the measured sign, and a median error of 0.02 eV, or 18% (15 to 34% in the meta-GGAs). It missed our check on the differences between one host's dopants. The array's shape matters. For 147 dopants in two shapes of cell, scaled to one concentration, r²SCAN's change of gap differed by a median of 0.012 eV (28% of it), and for one in ten by over 0.04 eV, or more than its own size. The edges are the host's own, at Γ and at Γ, and each is the mean of any states that the dopant splits, at one k-point of the cell. Its own states, a split-off one or another valley may lie further into the gap."], "members": [{"member": "1.39% of the Al sites (6.7×10²⁰ cm⁻³)", "note": "It lowers its site's symmetry to the point group m. Another site or form lies close, and the other methods might prefer it. In r²SCAN, TASK and LAK it has a moment. In r²SCAN a band edge isn't well defined. In TASK and LAK other states lie between the host's edges, so the cell's own gap is narrower.", "TASK": -0.192, "LAK": -0.143}, {"member": "2.78% of the Al sites (1.3×10²¹ cm⁻³)", "note": "It lowers its site's symmetry to the point group m. In HSE06, r²SCAN, TASK and LAK it has a moment. In HSE06 and LAK a band edge isn't well defined. In r²SCAN and TASK other states lie between the host's edges, so the cell's own gap is narrower.", "r²SCAN": -0.277, "TASK": -0.312}, {"member": "6.25% of the Al sites (3.0×10²¹ cm⁻³)", "note": "It lowers its site's symmetry to the point group m. In HSE06, r²SCAN, TASK and LAK it has a moment. In HSE06, r²SCAN, TASK and LAK other states lie between the host's edges, so the cell's own gap is narrower.", "HSE06": -0.188, "r²SCAN": -0.218, "TASK": -0.324, "LAK": -0.319}], "agreement": {"margin": 0.01, "all methods": {"on_each_member's_sign": {"agree": 3, "disagree": 0}, "on_each_pair's_order": {"agree": 1, "disagree": 1}}, "LAK against TASK": {"on_each_member's_sign": {"agree": 2, "disagree": 0}, "on_each_pair's_order": {"agree": 1, "disagree": 0}, "mean_difference": 0.027, "mean_absolute_difference_as_percent_of_the_mean_size": 10.5, "mean_absolute_difference_in_changes_between_members_as_percent_of_their_mean_size": 33.3}, "r²SCAN against TASK": {"on_each_member's_sign": {"agree": 2, "disagree": 0}, "on_each_pair's_order": {"agree": 0, "disagree": 1}, "mean_difference": 0.0705, "mean_absolute_difference_as_percent_of_the_mean_size": 22.2, "mean_absolute_difference_in_changes_between_members_as_percent_of_their_mean_size": 591.7}}}, {"quantity": "the change in the gap once the lattice is free, in eV", "methods_and_checks": ["Plane-wave PAW calculations in VASP 6.6.1 (our patched build) of ordered supercells with the undoped lattice, on r²SCAN's structures (with rVV10 in a layered host), with no spin–orbit coupling. Our own script unfolds their bands onto the host's. None of these functionals has the carriers' dynamical screening, which narrows a real doped crystal's gap, and only the hybrid has part of their exchange. The gap's narrowing by carriers missed our check: for Si in β-Ga₂O₃ and Zn in GaAs, HSE06 gave only about 12% of that inferred from measurements, and the meta-GGAs about 5%. For 11 isovalent dopants in tetrahedral hosts and In₂O₃, HSE06's change of gap, with the lattice free, always had the measured sign, and a median error of 0.02 eV, or 18% (15 to 34% in the meta-GGAs). It missed our check on the differences between one host's dopants. The array's shape matters. For 147 dopants in two shapes of cell, scaled to one concentration, r²SCAN's change of gap differed by a median of 0.012 eV (28% of it), and for one in ten by over 0.04 eV, or more than its own size. The edges are the host's own, at Γ and at Γ, and each is the mean of any states that the dopant splits, at one k-point of the cell. Its own states, a split-off one or another valley may lie further into the gap. To that is added the undoped host's change of gap, in r²SCAN, under the strain that would free the doped cell."], "members": [{"member": "1.39% of the Al sites (6.7×10²⁰ cm⁻³)", "note": "It lowers its site's symmetry to the point group m. Another site or form lies close, and the other methods might prefer it. In r²SCAN, TASK and LAK it has a moment. In r²SCAN a band edge isn't well defined. In TASK and LAK other states lie between the host's edges, so the cell's own gap is narrower.", "TASK": -0.166, "LAK": -0.117}, {"member": "2.78% of the Al sites (1.3×10²¹ cm⁻³)", "note": "It lowers its site's symmetry to the point group m. In HSE06, r²SCAN, TASK and LAK it has a moment. In HSE06 and LAK a band edge isn't well defined. In r²SCAN and TASK other states lie between the host's edges, so the cell's own gap is narrower.", "r²SCAN": -0.227, "TASK": -0.262}, {"member": "6.25% of the Al sites (3.0×10²¹ cm⁻³)", "note": "It lowers its site's symmetry to the point group m. In HSE06, r²SCAN, TASK and LAK it has a moment. In HSE06, r²SCAN, TASK and LAK other states lie between the host's edges, so the cell's own gap is narrower.", "HSE06": -0.083, "r²SCAN": -0.113, "TASK": -0.219, "LAK": -0.215}], "agreement": {"margin": 0.01, "all methods": {"on_each_member's_sign": {"agree": 3, "disagree": 0}, "on_each_pair's_order": {"agree": 2, "disagree": 0}}, "LAK against TASK": {"on_each_member's_sign": {"agree": 2, "disagree": 0}, "on_each_pair's_order": {"agree": 1, "disagree": 0}, "mean_difference": 0.0265, "mean_absolute_difference_as_percent_of_the_mean_size": 13.8, "mean_absolute_difference_in_changes_between_members_as_percent_of_their_mean_size": 84.9}, "r²SCAN against TASK": {"on_each_member's_sign": {"agree": 2, "disagree": 0}, "on_each_pair's_order": {"agree": 1, "disagree": 0}, "mean_difference": 0.0705, "mean_absolute_difference_as_percent_of_the_mean_size": 29.3, "mean_absolute_difference_in_changes_between_members_as_percent_of_their_mean_size": 165.1}}}, {"quantity": "the lattice's mean linear strain over the dopants' density, in Å³", "methods_and_checks": ["r²SCAN in VASP 6.6.1 (our patched build): the stress of an ordered supercell, relaxed at the undoped lattice, over the host's stiffness. Against measured lattices, for 17 dopants in Si, Ge, diamond, GaAs, GaSb and two oxides, the median error in the strain over the dopants' density was 0.25 Å³, or 9%, with every sign right, which passed our check. In those oxides, Nb's in SrTiO₃ was 1% too large, and Sn's in In₂O₃ 37% too small. It has no layered host."], "members": [{"member": "1.39% of the Al sites (6.7×10²⁰ cm⁻³)", "note": "It lowers its site's symmetry to the point group m. Another site or form lies close, and the other methods might prefer it. In r²SCAN, TASK and LAK it has a moment. In r²SCAN a band edge isn't well defined. In TASK and LAK other states lie between the host's edges, so the cell's own gap is narrower.", "r²SCAN": -2.04}, {"member": "2.78% of the Al sites (1.3×10²¹ cm⁻³)", "note": "It lowers its site's symmetry to the point group m. In HSE06, r²SCAN, TASK and LAK it has a moment. In HSE06 and LAK a band edge isn't well defined. In r²SCAN and TASK other states lie between the host's edges, so the cell's own gap is narrower.", "r²SCAN": -2.0}, {"member": "6.25% of the Al sites (3.0×10²¹ cm⁻³)", "note": "It lowers its site's symmetry to the point group m. In HSE06, r²SCAN, TASK and LAK it has a moment. In HSE06, r²SCAN, TASK and LAK other states lie between the host's edges, so the cell's own gap is narrower.", "r²SCAN": -1.82}]}]}